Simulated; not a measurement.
{"formula": "NaEuCr2O8", "space_group": "I-4m2", "property": "electric field gradients and quadrupole couplings", "method": {"name": "r²SCAN", "program": "dft", "known_error": "In our tests on 74 crystals, none a known magnet or with a U, 83 quadrupole couplings lay typically 10% from the measured ones, but small ones can be far off, and in four salts with nearly degenerate d orbitals Fe's Mössbauer splittings were mostly 1.6 to 3 times too large."}, "notes": ["The gradients are for atoms at rest. Vzz is the tensor's principal value of largest size. A coupling is the size of eQVzz/h, for the isotope's tabulated quadrupole moment Q (Stone, IAEA, INDC(NDS)-0833, 2021). A site's number counts its element's sites in the structure's order.", "Spin–orbit coupling is left out, which can move the gradients at and beside Eu. In our tests it moved some heavy elements' by next to nothing, and Bi's in Bi₂Se₃ by over half.", "The remaining notes are on the crystal's structure and ground state.", "r²SCAN puts Eu's filled 4f levels too high, which narrows the gap of a compound of divalent Eu or closes it, and its volume can be 5% too small. It also binds trivalent Eu too weakly, by about 0.6 eV for each Eu atom beyond its usual error, in our test against measurement.", "Beside the open 4f shell of trivalent Ce, Eu or Yb, the gap in r²SCAN usually opens at the 4f levels, and was 4 to 8 times too narrow in our tests on five oxides.", "r²SCAN can choose the wrong magnetic order, or give one to a crystal that really has none."], "caution": "Some of these results are doubtful; see the notes after them.", "values": {"sites": {"Na": {"Vzz_1e21_V_per_m2": 0.48, "asymmetry": 0.07, "Vzz_axis": "along c", "isotope": "23Na", "quadrupole_coupling_size_MHz": 1.21, "highest_NQR_line_MHz": 0.608}, "Eu": {"Vzz_1e21_V_per_m2": null}, "Cr1": {"Vzz_1e21_V_per_m2": -0.27, "asymmetry": 0.44, "isotope": "53Cr", "quadrupole_coupling_size_MHz": 0.98, "highest_NQR_line_MHz": 0.505}, "Cr2": {"Vzz_1e21_V_per_m2": -2.94, "asymmetry": 0.34, "isotope": "53Cr", "quadrupole_coupling_size_MHz": 10.6, "highest_NQR_line_MHz": 5.43}, "O1": {"Vzz_1e21_V_per_m2": 4.02, "asymmetry": 0.07, "isotope": "17O", "quadrupole_coupling_size_MHz": 2.49, "highest_NQR_line_MHz": 0.746}, "O2": {"Vzz_1e21_V_per_m2": 3.12, "asymmetry": 0.89, "isotope": "17O", "quadrupole_coupling_size_MHz": 1.93, "highest_NQR_line_MHz": 0.519}}}, "structure": {"cell": {"a": 7.232, "c": 6.256}, "sites": [["Na", "2a", 0, 0, 0], ["Eu", "2c", 0, 0.5, 0.25], ["Cr", "2b", 0, 0, 0.5], ["Cr", "2d", 0, 0.5, 0.75], ["O", "8i", 0.183, 0, 0.6543], ["O", "8i", 0.3232, 0, 0.0859]], "relaxed_in": "r²SCAN", "starting_structure": "a guess, made by putting other elements into another crystal's structure, and relaxing or resizing it with learned potentials"}, "ground_state": {"method": "r²SCAN", "program": "dft", "energy_above_hull_meV_per_atom": 0, "magnetic_order": "antiferromagnetic", "kind_of_order_is_decided_in_this_method": false}, "notes_on_the_results": {"notes": ["In 10²¹ V/m², Vzz comes out as +5.98 (asymmetry 0.50) at Eu. That isn't given as a value, since the f shell isn't half full, and this calculation can't be relied on for which of its orbitals are filled.", "The gradients are those of the magnetic state, whose order, uneven filling of the orbitals or slight distortion can give a site a gradient or an asymmetry that the structure's symmetry forbids. Where it makes a site's atoms differ, the largest is given. Vzz runs from +3.82 to +4.02 at O1 and from +2.98 to +3.12 at O2. An NQR line leaves out the hyperfine field of that order, which would split it.", "Where the asymmetry is near 1, Vzz's sign and axis say little.", "The remaining notes are on the crystal's structure and ground state.", "Its Eu has a moment of about 6 μB, which marks it as trivalent, or nearly so. The real trivalent ion has no moment in its ground state, since its orbital moment, which is left out here, cancels its spin. r²SCAN also puts its one empty majority-spin 4f level at or just above the Fermi level, which closes any real gap or makes it far too narrow.", "The magnetic order is undecided, since the states that were compared may fill their orbitals differently.", "A distortion to a lower symmetry shifts atoms by up to 0.05 Å, which is averaged out in the structure that is given."]}, "run_times": {"this_property": ["r²SCAN single point with electric field gradients (24 atoms, 120 k-points, spin-polarised): 2.4 min on 16 vCPUs (AMD EPYC)."]}}